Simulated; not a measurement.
{"formula": "HfO2", "space_group": "Pbca", "property": "Seebeck coefficient against doping and temperature", "of": {"carriers": "holes"}, "method": {"name": "Boltzmann equation at a constant relaxation time, on HSE06's bands with spin–orbit coupling, as our own script fitted them to its levels and r²SCAN's", "program": "The DFT code and BoltzTraP2 26.3.1", "known_error": "In our only tests with gaps over 1 eV in r²SCAN, on three oxides and TiCoSb, whose gaps reach 2.2 eV, it fell short of all 14 measured coefficients, typically by a third. Our checks add no k-points between the lines that a note describes, so a value can occasionally be off by several times what they show, above all where many bands cross near an edge, as in a supercell."}, "notes": ["Each mass is that of one parabolic band with as many holes and the same conductivity or Seebeck coefficient.", "While one sign of carrier conducts, the coefficient depends on how the relaxation time changes with energy, and not on its length. The second set of values has scattering in proportion to the density of states, which in doped crystals missed measurements by more, nearly always falling short, and sometimes had the wrong sign.", "Doping only moves the Fermi level in the static crystal's bands, which is crude at 10²¹ per cm³. Phonon drag and polarons are left out, and whether the crystal can be so doped or so heated isn't calculated.", "The remaining notes are on the crystal's structure and ground state.", "A crystal with this formula and space group has been made, but this one began from another, predicted structure, and needn't have the same arrangement of atoms.", "The gap in r²SCAN is typically 20 to 30% too narrow, by our tests."], "caution": "Some of these results are doubtful; see the notes after them.", "structure": {"cell": {"a": 5.162, "b": 5.293, "c": 10.143}, "sites": [["Hf", "8c", 0.041, 0.1575, 0.138], ["O", "8c", 0.1716, 0.6642, 0.5329], ["O", "8c", 0.2471, 0.5878, 0.7761]], "relaxed_in": "r²SCAN", "starting_structure": "a calculated one from the Materials Project"}, "values": {"net_doping_per_cm3": [1e+18, 1e+19, 1e+20, 1e+21], "seebeck_coefficient_microvolt_per_K": {"300 K": [696, 497, 299, 104], "600 K": [750, 551, 353, 152], "900 K": [781, 582, 384, 184]}, "seebeck_coefficient_with_scattering_by_density_of_states_microvolt_per_K": {"300 K": [678, 480, 287, 106], "600 K": [744, 546, 348, 148], "900 K": [768, 570, 371, 168]}, "seebeck_coefficient_by_axis_microvolt_per_K": {"a": {"300 K": [695, 497, 298, 99], "600 K": [746, 547, 348, 148], "900 K": [775, 577, 378, 178]}, "b": {"300 K": [703, 505, 307, 111], "600 K": [758, 559, 360, 159], "900 K": [784, 586, 387, 185]}, "c": {"300 K": [617, 418, 223, 58], "600 K": [712, 514, 318, 161], "900 K": [867, 669, 476, 325]}}, "conductivity_over_relaxation_time_1e18_per_ohm_m_s": {"300 K": [0.01, 0.1, 1.0, 11], "600 K": [0.011, 0.11, 1.1, 11], "900 K": [0.01, 0.1, 1.0, 10]}, "conductivity_over_relaxation_time_by_axis_1e18_per_ohm_m_s": {"a": {"300 K": [0.018, 0.18, 1.8, 19], "600 K": [0.018, 0.18, 1.8, 18], "900 K": [0.018, 0.18, 1.8, 17]}, "b": {"300 K": [0.011, 0.11, 1.2, 13], "600 K": [0.013, 0.13, 1.3, 13], "900 K": [0.013, 0.13, 1.3, 13]}, "c": {"300 K": [0.00098, 0.0098, 0.089, 0.48], "600 K": [0.00061, 0.006, 0.058, 0.46], "900 K": [0.00064, 0.0064, 0.064, 0.66]}}, "fermi_level_below_the_valence_band_top_eV": {"300 K": [-0.14, -0.08, -0.02, 0.07], "600 K": [-0.33, -0.21, -0.09, 0.06], "900 K": [-0.54, -0.36, -0.18, 0.03]}, "conductivity_mass_in_electron_masses": {"300 K": [2.8, 2.8, 2.8, 2.6], "600 K": [2.7, 2.7, 2.7, 2.6], "900 K": [2.7, 2.7, 2.7, 2.8]}, "seebeck_mass_in_electron_masses": {"300 K": [4.8, 4.8, 4.7, 3.8], "600 K": [3.6, 3.6, 3.6, 3.1], "900 K": [3.1, 3.1, 3.1, 2.8]}, "highest_power_factor_over_relaxation_time_1e10_W_per_m_K2_s": {"300 K": 14, "600 K": 25, "900 K": 35}, "doping_at_that_power_factor_per_cm3": {"300 K": 5e+20, "600 K": 8e+20, "900 K": 1e+21}, "seebeck_coefficient_at_that_power_factor_microvolt_per_K": {"300 K": 165, "600 K": 172, "900 K": 184}, "gap_of_these_bands_eV": 5.66}, "ground_state": {"method": "r²SCAN", "program": "dft", "energy_above_hull_meV_per_atom": 10, "magnetic_order": "none"}, "notes_on_the_results": {"notes": ["The bands are r²SCAN's, corrected by a fit to HSE06's own levels at 38 k-points. Near the edges the fit misses a point that is left out of it by about 1 meV, on average.", "The bands have a gap of 5.66 eV, against a gap of 4.55 eV in r²SCAN with spin–orbit coupling.", "Within 0.3 eV of their top, the valence bands have maxima at Γ (one valley) and at the zone-boundary point k = (0, 0, 0.5) (one valley, 0.03 eV lower). Here k is in the reciprocal axes of the conventional cell. Valleys with a barrier of under 15 meV between them count as one. Where two bands cross, the interpolation can make the crossing look like a valley.", "The sums count the calculated bands' states within 1.2 eV of the band edges, with BoltzTraP2's limit on the Fermi function's argument (fd._FD_XMAX) set to 60. For the second set, our script finds the mean squared velocity at each energy in bins of 0.005 meV, on up to eight randomly shifted k-meshes.", "BoltzTraP2 interpolated the bands from 263 k-points that symmetry leaves distinct, and misses further points near the edges by about 1 meV. The crystal's lattice planes lie up to 10.1 Å apart, so each k-point near a band edge was put on a line of 12 across the zone, at right angles to those planes. As a check, the sums were repeated with lines of half as many, and with a Fourier series that is smoother from one line to the next, each time with other random shifts. That changes the given tables of Seebeck coefficients and conductivities by 3% or less, with a coefficient's size taken as at least 86 μV/K and at most 500.", "The values without an axis are for grains of all orientations side by side. It can conduct under 5% as well along c as it does at best, so the coefficient there is of little use.", "The highest power factor is sought among the dopings of 10¹⁷ to 10²¹ per cm³ that give the coefficient the carriers' own sign, and leave the Fermi level within 0.5 eV of the gap. At 900 K it is still rising at one of those limits.", "The remaining notes are on the crystal's structure and ground state.", "The crystal lies 10 meV per atom above another structure of this formula, a measured one (COD 1528988) in space group P2_1/c."]}, "run_times": {"this_property": ["r²SCAN+SOC single point with band energies, 6 runs (24 atoms, 36 k-points): from 15 s (bands at 5 k-points) to 77 s (bands at 36 k-points) on 16 vCPUs, summing to 3.9 min.", "Gaussian-process model of a hybrid's correction to the bands, 3 runs: 1 to 2 s each on 4 vCPUs (AMD EPYC), summing to 5 s.", "HSE06+SOC single point with band energies, 5 runs (24 atoms, 18 k-points, bands at 6 k-points, light settings): 85 s to 4.6 min each on 32 vCPUs, summing to 18 min.", "r²SCAN+SOC single point with band energies, 4 runs (24 atoms, 36 k-points): from 59 s to 3.3 min (both of those: bands at 44 k-points) on 16 vCPUs (Intel Xeon), summing to 6.6 min.", "BoltzTraP2, band interpolation and Boltzmann transport, 3 runs (24 atoms, 20 bands): from 24 s (263 irreducible k-points) to 43 s (161 irreducible k-points) on 4 vCPUs, summing to 1.8 min.", "BoltzTraP2, band interpolation and search for valleys (24 atoms, 20 bands, 92 irreducible k-points): 4 s on 4 vCPUs (Intel Xeon).", "Together these used 12 vCPU-hours."]}}